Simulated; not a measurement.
{"formula": "Li2AgCrCl6", "space_group": "R3", "property": "electric field gradients and quadrupole couplings", "method": {"name": "r²SCAN+U (U = 1 eV on Cr)", "program": "dft", "known_error": "In our tests on 74 crystals, none a known magnet or with a U, 83 quadrupole couplings lay typically 10% from the measured ones, but small ones can be far off, and in four salts with nearly degenerate d orbitals Fe's Mössbauer splittings were mostly 1.6 to 3 times too large."}, "notes": ["The gradients are for atoms at rest. Vzz is the tensor's principal value of largest size. A coupling is the size of eQVzz/h, for the isotope's tabulated quadrupole moment Q (Stone, IAEA, INDC(NDS)-0833, 2021). A site's number counts its element's sites in the structure's order.", "The gradients are those of the magnetic state, whose order, uneven filling of the orbitals or slight distortion can give a site a gradient or an asymmetry that the structure's symmetry forbids. Where it makes a site's atoms differ, the largest is given. An NQR line leaves out the hyperfine field of that order, which would split it.", "The remaining notes are on the crystal's structure and ground state.", "In our tests on five chlorides and bromides, the gap in r²SCAN with a U was up to 1.5 eV too narrow.", "r²SCAN+U can choose the wrong magnetic order, or give one to a crystal that really has none."], "values": {"sites": {"Li1": {"Vzz_1e21_V_per_m2": 0.021, "asymmetry": 0.0, "isotope": "7Li", "quadrupole_coupling_size_MHz": 0.02, "highest_NQR_line_MHz": 0.01}, "Li2": {"Vzz_1e21_V_per_m2": 0.0}, "Ag": {"Vzz_1e21_V_per_m2": 0.62, "asymmetry": 0.0}, "Cr": {"Vzz_1e21_V_per_m2": -0.026, "asymmetry": 0.0, "isotope": "53Cr", "quadrupole_coupling_size_MHz": 0.095, "highest_NQR_line_MHz": 0.047}, "Cl1": {"Vzz_1e21_V_per_m2": 12.2, "asymmetry": 0.39, "Vzz_axis": "towards a neighbouring Cr", "isotope": "35Cl", "quadrupole_coupling_size_MHz": 24.0, "highest_NQR_line_MHz": 12.3}, "Cl2": {"Vzz_1e21_V_per_m2": 11.5, "asymmetry": 0.4, "Vzz_axis": "towards a neighbouring Cr", "isotope": "35Cl", "quadrupole_coupling_size_MHz": 22.8, "highest_NQR_line_MHz": 11.7}}}, "structure": {"cell": {"a": 6.338, "c": 17.503}, "sites": [["Li", "3a", 0, 0, 0], ["Li", "3a", 0, 0, 0.4836], ["Ag", "3a", 0, 0, 0.1905], ["Cr", "3a", 0, 0, 0.6759], ["Cl", "9b", 0.0098, 0.318, 0.7508], ["Cl", "9b", 0.0211, 0.7143, 0.5939]], "relaxed_in": "r²SCAN+U (U = 1 eV on Cr)", "starting_structure": "a calculated one from the Alexandria database"}, "ground_state": {"method": "r²SCAN+U", "program": "dft", "energy_above_hull_meV_per_atom": 20, "magnetic_order": "ferromagnetic"}, "notes_on_the_results": {"notes": ["By Löwdin's projections, Cl1's p orbital along the axis of Vzz holds 1.73 electrons, and the two across it 1.93 each on average; Cl2's p orbital along the axis of Vzz holds 1.72 electrons, and the two across it 1.92 each on average. These counts move charge from anions to cations, so they compare only between sites with like neighbours, and to about 0.03 electron. In our tests an imbalance of under 0.2 electron followed the gradient poorly.", "At Li2, Vzz is under 0.005 in size, and is counted as zero."]}, "run_times": {"this_property": ["r²SCAN+U single point with electric field gradients (10 atoms, 256 k-points, spin-polarised): 28 s on 16 vCPUs (Intel Xeon).", "r²SCAN+U single point (10 atoms, 256 k-points, spin-polarised): 23 s on 16 vCPUs (Intel Xeon).", "Together these used 14 vCPU-minutes."]}}